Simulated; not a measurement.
{"formula": "ZrRu4Ga3", "space_group": "R-3m", "property": "orbital make-up of the electronic states", "method": {"name": "r²SCAN, with Löwdin's projections of the states", "program": "our DFT code", "known_error": "In our tests on 61 crystals, our DFT code and VASP agreed within 0.05 eV on a centre and 1 point on a share nine times in ten, but another choice of orbitals often changes a share by 10 to 60% of itself, and typically moves a centre by 0.1 eV, or by 0.3 for an early metal's d and 0.7 for a metal's p."}, "notes": ["Our DFT code projects the states on free atoms' orbitals, made orthogonal by Löwdin's method, and our own script averages over energy, so counts and shares are approximate.", "A shell's centre is the mean energy of the middle 80% of its filled states, over all its element's atoms, and its marks are the means around their 10% and 90% points. Its count includes its share of the bonds, so a formally empty shell has one too.", "Energies are from the Fermi level, and states are counted down to −12 eV, or −17 for Zr 4d, Ga 4s and Ga 4p. A shell may have gaps between its marks, so its centre is a mean and needn't be a level. Weight in a distant band can pull a mark far out, and the centre too.", "Densities of states are of both spins, and are converged to about 5%, except beside narrow peaks and in dips. Those at the Fermi level are averaged over about 0.1 eV, so beside a steep edge they take in its tail.", "The rest of the states lies in shells that aren't named, such as most elements' outer s, or in no orbital, as between the atoms. Most metals' empty p shells aren't projected on, so their neighbours' counts and shares take in part of that weight."], "structure": {"cell": {"a": 4.358, "c": 21.054}, "sites": [["Zr", "3a", 0, 0, 0], ["Ru", "6c", 0, 0, 0.13], ["Ru", "6c", 0, 0, 0.3791], ["Ga", "3b", 0, 0, 0.5], ["Ga", "6c", 0, 0, 0.2524]], "relaxed_in": "r²SCAN", "starting_structure": "a calculated one from the Alexandria database"}, "values": {"filled_shells": {"Zr 4d": {"electrons_per_atom": 2.9, "centre_eV": -2.83, "lower_mark_eV": -5.7, "upper_mark_eV": -1.3}, "Ru 4d": {"electrons_per_atom": 7.4, "centre_eV": -2.1, "lower_mark_eV": -4.5, "upper_mark_eV": -0.5}, "Ga 4s": {"electrons_per_atom": 1.0, "centre_eV": -7.24, "lower_mark_eV": -9.0, "upper_mark_eV": -3.6}, "Ga 4p": {"electrons_per_atom": 2.1, "centre_eV": -3.51, "lower_mark_eV": -6.8, "upper_mark_eV": -1.1}}, "states_at_the_fermi_level_per_eV_per_atom": 0.7, "mean_states_per_eV_per_atom_in_ranges_from_the_fermi_level": {"−1.5 to 0 eV": 1.09, "−0.3 to 0 eV": 0.9, "0 to 0.3 eV": 0.52, "0 to 1.5 eV": 0.27}, "shares_at_the_fermi_level_percent": {"Ru 4d": 83, "Ga 4p": 9, "Zr 4d": 2, "Ga 4s": 1, "the rest": 4}, "states_at_the_fermi_level_per_eV_per_atom_of_its_element": {"Zr 4d": 0.13, "Ru 4d": 1.17, "Ga 4s": 0.025, "Ga 4p": 0.16}}, "ground_state": {"method": "r²SCAN", "program": "our DFT code", "energy_above_hull_meV_per_atom": 10, "magnetic_order": "none", "kind_of_order_is_decided_in_this_method": false}, "notes_on_the_results": {"notes": ["Within 1.5 eV of the Fermi level the density of states, per eV and atom and averaged over about 0.1 eV, is highest (1.39) at −1.40 eV. Within 1.5 eV of the Fermi level it is lowest (0.12) at +1.10 eV."]}, "run_times": {"this_property": ["Our DFT code, r²SCAN single point with density of states (8 atoms, 10×10×10 k-mesh, 18×18×18 k-mesh for the density of states): 23 s on 16 vCPUs (AMD EPYC)."]}}